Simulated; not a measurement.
{"formula": "Zn2Te3O8", "space_group": "C2/c", "property": "relaxed structure and ground state", "method": {"name": "RPBE", "program": "dft", "in_general": "The crystal is relaxed with density functional theory in a plane-wave PAW code, using RPBE, a GGA functional, with spin. DFT starts from a learned potential's guess (PET-MAD or PET-OMat) where that lies near the starting structure, and from the starting structure too where the guess goes far. A few collinear magnetic orders are tried wherever a moment survives, and the relaxation keeps the starting symmetry unless such an order lowers it. All this is at 0 K, for perfectly ordered crystals, without zero-point energy, spin–orbit coupling, a Hubbard U or long-range dispersion forces."}, "values": {"volume_Å3_per_atom": 19.43, "density_g_per_cm3": 4.22, "formation_energy_eV_per_atom": -1.022, "band_gap_eV": 3.4, "least_direct_gap_eV": 3.41, "magnetic_order": "none"}, "structure": {"cell": {"a": 14.84, "b": 5.188, "c": 13.36, "beta": 100.73}, "sites": [["Zn", "8f", 0.2086, 0.2915, 0.3241], ["Te", "4e", 0, 1.0335, 0.25], ["Te", "8f", 0.1526, 0.2669, 0.0689], ["O", "8f", 0.0788, 0.2579, 0.3371], ["O", "8f", 0.0953, -0.0275, 0.6468], ["O", "8f", 0.2169, 0.4605, 0.184], ["O", "8f", 0.2534, 0.526, 0.4421]], "relaxed_in": "RPBE", "starting_structure": "a measured one from the Crystallography Open Database", "before_relaxation": {"space_group": "C2/c", "cell": {"a": 12.71, "b": 5.21, "c": 11.82, "beta": 100}, "sites": [["Zn", "8f", 0.228, 0.2112, 0.3455], ["Te", "4e", 0, 0.8615, 0.25], ["Te", "8f", 0.1368, 0.196, 0.0544], ["O", "8f", 0.0788, 0.072, 0.356], ["O", "8f", 0.112, 0.12, 0.638], ["O", "8f", 0.197, 0.376, 0.1883], ["O", "8f", 0.239, 0.5, 0.465]]}}, "measured": ["The calculation began from the structure of COD 1528555 (Naturwissenschaften 53, 273, 1966)."], "notes_on_the_results": {"notes": ["Relaxed Zn₂Te₃O₈: space group C2/c, 26 atoms in the primitive cell, 19.43 Å³ per atom, 4.22 g/cm³", "Neighbours: Zn has 4 O at 1.97 to 2.09 Å [ZnO₄ tetrahedron, angles 100 to 118°]. Te1 has 4 O (2 at 1.89 and 2 at 2.15 Å, the nearest two 104° apart). Te2 has 3 O (1 at 1.90, 1 at 1.92 and 1 at 1.93 Å) [TeO₃ trigonal pyramid]. O1 and O4 have 1 Te at 1.89 to 1.90 Å and 1 Zn at 1.97 to 2.00 Å (Te–O–Zn 119 to 120°). O2 has 2 Te at 1.92 and 2.15 Å (139° apart). O3 has 1 Te at 1.93 Å and 2 Zn at 2.06 and 2.09 Å. The shortest Zn–Zn distance is 3.62 Å.", "The strongest bonds, judged by their lengths, form layers, and the shortest contact between those is Te–O at 2.68 Å.", "DFT ends in this structure from a learned potential's guess, which lay near the starting structure.", "Formation energy: −1.022 eV per atom, from hcp Zn (space group P6_3/mmc), trigonal Te (space group P3_121) and O₂ molecules.", "Magnetism: no moments survive from a start with parallel spins.", "Band gap (RPBE): 3.40 eV, indirect, from a point near k = (0, 0.43, 0) to the zone-boundary point k = (0.5, 0.5, −0.5). The least direct gap is 3.41 eV, at the zone-boundary point k = (0.5, 0.5, −0.5). Here k is in the reciprocal axes of the conventional cell."]}, "run_times": {"this_calculation": ["RPBE single point (26 atoms, 24 k-points, spin-polarised): 36 s on 4 vCPUs (Intel Xeon).", "RPBE relaxation, 3 runs (26 atoms): from 8 s (80 k-points, 2 steps) to 18 s (24 k-points, 13 steps) on 16 vCPUs (AMD EPYC), summing to 35 s.", "RPBE single point with band energies, 2 runs (26 atoms, 24 k-points): 11 s (bands at 42 k-points) and 13 s (bands at 64 k-points) on 16 vCPUs.", "RPBE single point with band energies (26 atoms, 24 k-points, bands at 15 k-points): 31 s on 4 vCPUs (Intel Xeon).", "Together these used 20 vCPU-minutes."]}}